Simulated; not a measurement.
{"formula": "Sm3MnAlS7", "space_group": "P6_3", "property": "surface energy and band edges", "of": {"face": "(1 0 -1 1)", "terminations": ["half a plane of S, with S at 0.21 Å and Mn at 0.68 Å beneath it as cut", "AlS, with S at 0.28 Å, half a plane of S at 0.38 Å and Sm at 0.66 Å beneath it as cut"]}, "method": {"name": "r²SCAN on a slab", "program": "our DFT code"}, "notes": ["The cut isn't flat, but goes round some atoms.", "The slab's two sides differ, so its energy and stress are their means, and any pair of numbers is in the order of the terminations.", "The slab is bare and stoichiometric. A learned potential (PET-OMat) chose its cut.", "The remaining notes are on the crystal's structure and ground state.", "Sm is calculated as trivalent, with its 4f electrons held in the core, so their moment and levels are left out. Its PAW file is pslibrary's, regenerated with an added f projector that was set by agreement with VASP.", "Sm's empty 4f level may really lie below the conduction band, and narrow the gap.", "r²SCAN can choose the wrong magnetic order, or give one to a crystal that really has none."], "caution": "Some of these results are doubtful; see the notes after them.", "values": {"mean_surface_energy_J_per_m2": null, "ionisation_energy_eV": null, "electron_affinity_eV": null}, "structure": {"cell": {"a": 9.856, "c": 6.156}, "sites": [["Sm", "6c", 0.15, 0.3784, 0], ["Mn", "2a", 0, 0, 0.3104], ["Al", "2b", "1/3", "2/3", 0.4221], ["S", "2b", "1/3", "2/3", 0.784], ["S", "6c", 0.0954, 0.5745, 0.2715], ["S", "6c", 0.0991, 0.2397, 0.5751]], "relaxed_in": "r²SCAN", "starting_structure": "a calculated one from the Materials Project", "slab": {"atoms": 120, "thickness_A": 25.0, "surface_cell": {"a": 9.86, "b": 11.62, "gamma": 64.9}}}, "ground_state": {"method": "r²SCAN", "program": "our DFT code", "energy_above_hull_meV_per_atom": 0, "magnetic_order_without_4f_moments": "antiferromagnetic"}, "notes_on_the_results": {"notes": ["Those differ slightly, which adds to the error of any difference between the runs, and can by itself fail a check.", "As cut, the slab has an electric field inside, from a polar cut or from charge that passes between its sides, and it wasn't relaxed. Another termination of this face needn't have one. Such a field tilts a slab's levels, and makes its energy depend on its thickness. So its figures are unreliable, and none is given as a value.", "The cut breaks 7.7 Sm–S (2.85 to 3.03 Å), 2.9 Mn–S (2.52 to 2.62 Å) and 1.9 Al–S (2.23 Å) bonds per nm², besides 1.9 Sm–Mn (3.46 Å), 1.0 Mn–Mn (3.08 Å) and 1.0 Sm–S (3.74 Å) contacts, for the two new faces together.", "The remaining notes are on the crystal's structure and ground state.", "Without a U, the gap in r²SCAN of a compound with moments on an open d shell can be several times too narrow."], "on_the_method": {"known_error": "None applies, since it gives no value."}}, "run_times": {"this_property": ["The learned potential PET-OMat, first guess at the structure, which DFT may not use (24 atoms): 12 s on 4 vCPUs (Intel Xeon).", "The learned potential PET-OMat, screening and relaxations of candidate slabs, 6 runs: from 67 s (at most 96 atoms, 1 face) to 3.5 min (at most 96 atoms, 13 faces) on 16 vCPUs, summing to 12 min.", "Our DFT code, r²SCAN single point, 21 runs (spin-polarised): from 9 s (24 atoms, 36 k-points) to 9.8 min (120 atoms, 6 k-points, cell with vacuum) on 16 vCPUs, summing to 71 min.", "Our DFT code, r²SCAN single point, 2 runs (120 atoms, 30 k-points, spin-polarised, cell with vacuum): 28 to 40 min each on 32 vCPUs.", "Our DFT code, r²SCAN relaxation in a fixed cell, 6 runs (spin-polarised, cell with vacuum): from 1.9 min (48 atoms, 6 k-points, 6 steps) to 4.6 min (120 atoms, 3 k-points, 6 steps) on 16 vCPUs (Intel Xeon), summing to 19 min.", "Our DFT code, r²SCAN single point with band energies, 4 runs (spin-polarised): from 19 s (24 atoms, 36 k-points, bands at 1 k-point) to 18 min (120 atoms, 8 k-points, bands at 17 k-points, cell with vacuum) on 16 vCPUs, summing to 30 min.", "Our DFT code, HSE06 single point with band energies (24 atoms, 36 k-points, bands at 2 k-points, spin-polarised): 10 min on 16 vCPUs (AMD EPYC).", "Our DFT code, HSE06 single point (48 atoms, 4 k-points, spin-polarised, cell with vacuum): 34 min on 16 vCPUs (AMD EPYC).", "Our DFT code, HSE06 single point, 2 runs (72 atoms, 2 k-points, spin-polarised, cell with vacuum): 26 to 45 min each on 32 vCPUs.", "Our DFT code, r²SCAN single point, 2 runs (72 atoms, spin-polarised, cell with vacuum): 10 min (9 k-points) and 15 min (36 k-points) on 16 vCPUs (Intel Xeon).", "Together these used 128 vCPU-hours.", "These runs were for 8 cuts of its faces together."]}}